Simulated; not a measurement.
{"material": "AlN with Sc on 33.3% of the cation sites, with the dopants in quasi-random arrangement 3, stress-free", "wanted": "its permittivity, stiffness and piezoelectric constants", "series": ["AlN with 16 Sc on cation sites, in a cell of 48 formula units, stress-free: the dopants' arrangement changes", "AlN with n Sc on cation sites, in a cell of 48 formula units, with the dopants in quasi-random arrangement 3, stress-free: the number n changes"], "method": "Plane-wave PAW DFT in our DFT code, at 0 K, in a neutral periodic cell of 48 formula units, Al32Sc16N48, with a smooth cutoff centred at 570 eV (510 in HSE06). Structures were searched with the learned potential PET-MAD, and relaxed on the forces of r²SCAN+rVV10. The cations are in one fixed quasi-random arrangement. The cell's a and c are relaxed, and it keeps its hexagonal shape. Values in r²SCAN, PBEsol, LDA and HSE06 are each relaxed again in that functional, on its own lattice. Gaps are between the last filled and the first empty level on four k-points that include Γ, after a search for lower electronic states. Optical permittivities and Born charges are by perturbation theory, on k-points that our DFT code refines. The ions' harmonic response, the stiffness and the Berry phases are by finite differences on the k-point (¼, ¼, ¼), and in HSE06 on those four points.", "definitions": "Permittivities are relative and at fixed strain, stiffnesses are at fixed field, and piezoelectric constants are the proper ones. All are those of one domain, with no part from moving walls, hopping defects or a change of phase. Axis 3 is c, from a cation to the anion that it bonds along c, and the tensors are averaged about it. d33f = e33/C33 and e31f = e31 − e33·C13/C33 are a clamped film's, kt² = e33²/(e33² + ε₀·ε33·C33), and the sound speed is the longitudinal one at open circuit. The effective polar frequency is that at which one vibration with all the Born charges' strength would give the ions' part of the permittivity. The shifts are means along axis 3, for a field or a strain along it, and linearity is tested only there. Coordinations are Hoppe's effective ones.", "known_errors": ["Mean errors of r²SCAN+rVV10 against measurements at room temperature, with marks that were set beforehand: undoped wurtzites' stiffness, 5% on 15 values (mark 10%); undoped wurtzites' piezoelectric constants, 17% on 6 values (mark 20%); undoped wurtzites' static permittivity, 8% on 5 values (mark 15%); AlScN's stiffness, 5% on 14 values (mark 10%) and 8% on 6 changes with doping (mark 50%); AlScN's piezoelectric constants e, 10% on 11 values (mark 20%) and 22% on 2 changes with doping (mark 50%); AlScN's piezoelectric constants d, 13% on 7 values (mark 30%); d33 in wurtzite alloys other than AlScN, 57% on 4 values (mark 30%), which misses; their gain in d33, 37% on 6 changes with doping (mark 50%); AlN alloys' coupling, 36% on 7 values (mark 30%) and 65% on 2 changes with doping (mark 50%), which misses; AlN alloys' sound speed, 6% on 5 values (mark 7%) and 20% on 3 changes with doping (mark 50%); AlN alloys' static permittivity, 19% on 8 values (mark 20%); wurtzites' optical permittivity, 12% on 11 values (mark 10%) and 37% on 5 changes with doping (mark 50%), which misses.", "For AlN and its alloys alone, the sizes were off by these amounts: static permittivity −35 to +15% (9 values); constants e −13 to +24% (14 values); constants d −22 to +28% (9 values); coupling −4 to +94% (7 values); stiffness −16 to +14% (19 values); optical permittivity −6 to −3% (3 values).", "Most alloys' measured values are films' or resonators', and laboratories differ by up to about half, so that error may not all be the method's. Strained films, GaN's piezoelectric constants and hosts other than AlN, GaN and ZnO weren't checked against measurements.", "Against denser k-meshes, in three alloys, the semilocal permittivities, stiffnesses and e33 moved by 0.2% at most, and the shears' e by under 2%.", "In 8 polar cells VASP, along our DFT code's patterns of shifts, differed on average by 12.6% in the ions' part of ε33, 1.2% in e33 and 0.3% in C33.", "In 12 nitride alloys, the standard deviation between two or three quasi-random arrangements was 0 to 8% in e33, 1 to 12% in d33f and 0 to 5% in ε33."], "phases": {"wurtzite": {"static_permittivity_33": {"r²SCAN+rVV10": 12.43, "r²SCAN": 12.41, "PBEsol": 13.41, "LDA": 13.22, "HSE06": 12.27}, "static_permittivity_11": {"r²SCAN+rVV10": 9.46, "r²SCAN": 9.5, "PBEsol": 10.02, "LDA": 9.83, "HSE06": 9.27}, "optical_permittivity_33": {"r²SCAN+rVV10": 5.19, "r²SCAN": 5.16, "PBEsol": 5.69, "LDA": 5.63, "HSE06": 4.94}, "optical_permittivity_11": {"r²SCAN+rVV10": 4.98, "r²SCAN": 4.96, "PBEsol": 5.41, "LDA": 5.37, "HSE06": 4.74}, "e33_C_per_m2": {"r²SCAN+rVV10": 2.37, "r²SCAN": 2.26, "PBEsol": 2.53, "LDA": 2.69, "HSE06": 2.37}, "e31_C_per_m2": {"r²SCAN+rVV10": -0.71, "r²SCAN": -0.68, "PBEsol": -0.74, "LDA": -0.78, "HSE06": -0.7}, "e15_C_per_m2": {"r²SCAN+rVV10": -0.24, "r²SCAN": -0.23, "PBEsol": -0.25, "LDA": -0.26, "HSE06": -0.23}, "d33_pm_per_V": {"r²SCAN+rVV10": 20.1, "r²SCAN": 18.3, "PBEsol": 26.3, "LDA": 28.8, "HSE06": 20.1}, "d31_pm_per_V": {"r²SCAN+rVV10": -7.3, "r²SCAN": -6.7, "PBEsol": -9.5, "LDA": -10.3, "HSE06": -7.3}, "d15_pm_per_V": {"r²SCAN+rVV10": -2.3, "r²SCAN": -2.2, "PBEsol": -2.6, "LDA": -2.5, "HSE06": -2.2}, "d33f_pm_per_V": {"r²SCAN+rVV10": 10.99, "r²SCAN": 10.34, "PBEsol": 13.24, "LDA": 13.83, "HSE06": 11.08}, "e31f_C_per_m2": {"r²SCAN+rVV10": -2.18, "r²SCAN": -2.02, "PBEsol": -2.48, "LDA": -2.72, "HSE06": -2.17}, "thickness_coupling_kt2_percent": {"r²SCAN+rVV10": 19.1, "r²SCAN": 17.6, "PBEsol": 22.0, "LDA": 24.1, "HSE06": 19.5}, "C33_GPa": {"r²SCAN+rVV10": 215, "r²SCAN": 219, "PBEsol": 191, "LDA": 194, "HSE06": 214}, "C11_GPa": {"r²SCAN+rVV10": 311, "r²SCAN": 310, "PBEsol": 294, "LDA": 308, "HSE06": 313}, "C12_GPa": {"r²SCAN+rVV10": 151, "r²SCAN": 147, "PBEsol": 148, "LDA": 158, "HSE06": 149}, "C13_GPa": {"r²SCAN+rVV10": 133, "r²SCAN": 130, "PBEsol": 132, "LDA": 140, "HSE06": 133}, "C44_GPa": {"r²SCAN+rVV10": 103, "r²SCAN": 102, "PBEsol": 97, "LDA": 102, "HSE06": 105}, "sound_speed_along_c_km_per_s": {"r²SCAN+rVV10": 8.87, "r²SCAN": 8.88, "PBEsol": 8.51, "LDA": 8.58, "HSE06": 8.87}, "gap_eV": {"r²SCAN+rVV10": 3.86, "r²SCAN": 3.89, "PBEsol": 3.39, "LDA": 3.36, "HSE06": 4.75}, "lattice_constants_A": {"r²SCAN+rVV10": [3.261, 5.003], "r²SCAN": [3.263, 5.02], "PBEsol": [3.267, 4.982], "LDA": [3.244, 4.928], "HSE06": [3.262, 5.002]}, "what_explains_them_in_r²SCAN+rVV10": {"c_over_a": 1.534, "mean_u": 0.3942, "least_and_most_buckling_of_a_column_A": [0.36, 0.62], "volume_per_cation_site_A3": 23.03, "density_g_per_cm3": 3.387, "by_element": {"Al": {"coordination": 4.0, "bond_A": 1.909, "bader_charge_e": 2.49, "born_charge_11_33_e": [2.63, 2.76], "shift_against_N_pm_per_MV_per_cm": 0.26, "shift_against_N_pm_per_percent_of_strain": 1.01}, "Sc": {"coordination": 4.0, "bond_A": 2.071, "bader_charge_e": 1.88, "born_charge_11_33_e": [3.01, 3.22], "shift_against_N_pm_per_MV_per_cm": 0.41, "shift_against_N_pm_per_percent_of_strain": 2.19}, "N": {"coordination": 3.8, "bond_A": 1.947, "bader_charge_e": -2.29, "born_charge_11_33_e": [-2.76, -2.91]}}, "largest_shear_stress_that_the_held_shape_leaves_GPa": 0.4, "effective_polar_frequency_11_33_per_cm": [612, 509], "ions'_part_of_the_permittivity_33": {"linear": 7.24, "between fields of ±1 MV/cm": 7.22}, "with_the_ions_clamped": {"e33_C_per_m2": -0.51, "C33_GPa": 367}, "ions'_part_of_e33_C_per_m2": {"linear": 2.88, "between strains of ±0.5%": 2.88}}}}, "changes": {"from": "AlN with Sc on 33.3% of the cation sites, stress-free", "the wurtzite phase's static permittivity along c": {"r²SCAN+rVV10": -0.5, "r²SCAN": -0.48, "PBEsol": -0.5, "LDA": -0.54, "HSE06": -0.51, "methods_agree_on_the_sign": "yes"}, "the wurtzite phase's e33, in C/m²": {"r²SCAN+rVV10": -0.15, "r²SCAN": -0.15, "PBEsol": -0.16, "LDA": -0.16, "HSE06": -0.16, "methods_agree_on_the_sign": "yes"}, "the wurtzite phase's d33 with its plane clamped, in pm/V": {"r²SCAN+rVV10": -1.07, "r²SCAN": -0.98, "PBEsol": -1.28, "LDA": -1.46, "HSE06": -1.09, "methods_agree_on_the_sign": "yes"}, "the wurtzite phase's thickness coupling kt², in %": {"r²SCAN+rVV10": -1.9, "r²SCAN": -1.7, "PBEsol": -2.0, "LDA": -2.3, "HSE06": -1.9, "methods_agree_on_the_sign": "yes"}, "the wurtzite phase's C33, in GPa": {"r²SCAN+rVV10": 6, "r²SCAN": 6, "PBEsol": 6, "LDA": 7, "HSE06": 6, "methods_agree_on_the_sign": "yes"}}, "r²SCAN+rVV10_structure_of_the_wurtzite_phase": {"cell_A": [[9.782, 0.0, 0.0], [0.0, 11.296, 0.0], [0.0, 0.0, 10.005]], "fractional_positions": {"Al": "0.9997 0.0065 0.0005; 0.1640 0.2464 0.0026; 0.9991 0.1654 0.2518; 0.1657 0.4040 0.2563; 0.9967 0.0071 0.5026; 0.1654 0.2469 0.5005; 0.0006 0.1626 0.7519; 0.0053 0.4889 0.0007; 0.9993 0.4937 0.5037; 0.9882 0.6628 0.7608; 0.1663 0.9258 0.7590; 0.3334 0.0113 0.0042; 0.4951 0.2483 0.9963; 0.3333 0.1705 0.2495; 0.4969 0.2515 0.5084; 0.3318 0.1639 0.7549; 0.4964 0.4137 0.7574; 0.3247 0.4864 0.0014; 0.5071 0.9225 0.2527; 0.3333 0.4936 0.5037; 0.3400 0.6612 0.7585; 0.4962 0.9210 0.7527; 0.8390 0.2471 0.9971; 0.6710 0.0090 0.5110; 0.8380 0.2472 0.5079; 0.6672 0.1724 0.7494; 0.8372 0.4125 0.7570; 0.8364 0.7550 0.0054; 0.6678 0.6748 0.2492; 0.8297 0.9246 0.2509; 0.6706 0.6737 0.7566; 0.8401 0.9159 0.7519", "Sc": "0.1660 0.4121 0.7401; 0.1636 0.7503 0.9755; 0.9990 0.6598 0.2362; 0.1626 0.9231 0.2375; 0.1627 0.7459 0.5121; 0.4978 0.4144 0.2434; 0.3314 0.0073 0.4932; 0.4998 0.7561 0.9970; 0.3317 0.6598 0.2417; 0.5006 0.7527 0.4959; 0.6715 0.0026 0.9841; 0.6661 0.1621 0.2513; 0.8363 0.4129 0.2437; 0.6689 0.5022 0.9811; 0.6693 0.4956 0.5092; 0.8372 0.7569 0.4912", "N": "0.9837 0.0089 0.1887; 0.1646 0.2418 0.1957; 0.0007 0.1681 0.4444; 0.1654 0.4118 0.4551; 0.9998 0.9999 0.6944; 0.1664 0.2324 0.6896; 0.0007 0.1662 0.9412; 0.1645 0.4076 0.9457; 0.0154 0.4844 0.1881; 0.1664 0.7519 0.1835; 0.0009 0.6505 0.4443; 0.1509 0.9196 0.4465; 0.9866 0.5051 0.6944; 0.1644 0.7500 0.7305; 0.9835 0.6525 0.9532; 0.1682 0.9374 0.9514; 0.3478 0.0088 0.1985; 0.4915 0.2422 0.1839; 0.3335 0.1829 0.4393; 0.4921 0.4102 0.4530; 0.3326 0.0004 0.7013; 0.4962 0.2493 0.6994; 0.3296 0.1702 0.9444; 0.4850 0.4082 0.9467; 0.3168 0.4843 0.1896; 0.5070 0.7598 0.2089; 0.3301 0.6532 0.4499; 0.5155 0.9303 0.4438; 0.3457 0.5037 0.6933; 0.5005 0.7529 0.7116; 0.3372 0.6463 0.9483; 0.4848 0.9297 0.9391; 0.6672 0.9910 0.1899; 0.8425 0.2405 0.1855; 0.6664 0.1728 0.4642; 0.8446 0.4057 0.4526; 0.6693 0.0013 0.7069; 0.8373 0.2489 0.6984; 0.6674 0.1830 0.9399; 0.8487 0.4064 0.9463; 0.6678 0.5161 0.1919; 0.8251 0.7624 0.1985; 0.6695 0.6646 0.4388; 0.8318 0.9384 0.4429; 0.6671 0.4996 0.7252; 0.8343 0.7525 0.7002; 0.6796 0.6823 0.9422; 0.8546 0.9112 0.9392"}}, "run_times": ["one phase's search with PET-MAD, and its r²SCAN+rVV10 relaxations in our DFT code (96 atoms): 161 s on 4 vCPUs (AMD EPYC).", "one phase's search with PET-MAD, and its r²SCAN+rVV10 relaxations in our DFT code (96 atoms): 212 s on 8 vCPUs (AMD EPYC).", "r²SCAN+rVV10 relaxations and responses to fields and strains, for 1 phase, in our DFT code (96 atoms): 862 s on 8 vCPUs (AMD EPYC).", "the phases relaxed again in r²SCAN, in our DFT code, with steps from PET-MAD (96 atoms): 46 s on 4 vCPUs (AMD EPYC).", "r²SCAN relaxations and responses to fields and strains, for 1 phase, in our DFT code (96 atoms): 546 s on 8 vCPUs (AMD EPYC).", "the phases relaxed again in PBEsol, in our DFT code, with steps from PET-MAD (96 atoms): 46 s on 4 vCPUs (AMD EPYC).", "PBEsol relaxations and responses to fields and strains, for 1 phase, in our DFT code (96 atoms): 426 s on 8 vCPUs (AMD EPYC).", "the phases relaxed again in LDA, in our DFT code, with steps from PET-MAD (96 atoms): 41 s on 4 vCPUs (AMD EPYC).", "LDA relaxations and responses to fields and strains, for 1 phase, in our DFT code (96 atoms): 374 s on 8 vCPUs (AMD EPYC).", "HSE06 relaxations and responses to fields and strains, for 1 phase, in our DFT code (96 atoms): 133 s on one H100."]}